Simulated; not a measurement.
{"formula": "SrSbTe2F", "space_group": "P4/nmm", "property": "band gap under pressure", "method": {"name": "r²SCAN+rVV10, from cells of slightly less and more volume with the shape and atoms relaxed, at 0 K", "program": "dft", "known_error": "In our tests of r²SCAN on nine mostly stiff crystals without moments, the gap's dE/d ln V was on average 1.0 eV from the measured one and its dE/dP 7 meV per GPa, though a soft crystal's error per GPa can be many times that."}, "notes": ["Its molecules, chains or layers are only weakly bound to one another, so the modulus, and any slope per GPa, is rough.", "The remaining notes are on the crystal's structure and ground state.", "Without spin–orbit coupling, a narrow gap in r²SCAN+rVV10 of a compound of Sb, Te, Hg or Tl can be too wide as well as too narrow."], "caution": "Some of these results are doubtful; see the notes after them.", "values": {"gap_slope_with_pressure_meV_per_GPa": null, "gap_slope_with_log_volume_eV": null, "least_direct_gap_slope_with_log_volume_eV": null, "hydrostatic_bulk_modulus_GPa": 43.1}, "structure": {"origin_choice": 2, "cell": {"a": 4.281, "c": 15.387}, "sites": [["Sr", "2c", 0.25, 0.25, 0.0866], ["Sb", "2c", 0.25, 0.25, 0.6347], ["Te", "2c", 0.25, 0.25, 0.3967], ["Te", "2c", 0.25, 0.25, 0.8137], ["F", "2a", 0.75, 0.25, 0]], "relaxed_in": "r²SCAN+rVV10", "starting_structure": "a calculated one from the Alexandria database"}, "ground_state": {"method": "r²SCAN+rVV10", "program": "dft", "energy_above_hull_meV_per_atom": 33, "band_gap_eV": 0.07, "band_gap_with_spin_orbit_eV": 0.0, "magnetic_order": "none"}, "notes_on_the_results": {"notes": ["With 1% less and more volume (steps of 0.01 in ln V), and the shape and atoms relaxed, the pressure changes by +0.44 and −0.42 GPa, which is a bulk modulus of 43.1 GPa. Each 1% of volume changes a by 0.23% and c by 0.55%.", "The r²SCAN+rVV10 gap changes by −13 meV when squeezed and by +44 meV when stretched. Those make no single slope. The squeezed side alone gives a dE/d ln V of 1.27 eV and the stretched side 4.38, and neither counts as a result.", "The least direct gap changes by −13 meV when squeezed and by +44 meV when stretched. Those make no single slope. The squeezed side alone gives a dE/d ln V of 1.29 eV and the stretched side 4.41, and neither counts as a result.", "Its elastic constants didn't settle whether the structure is mechanically stable, and these results are for it with its symmetry kept.", "Spin–orbit coupling closes the gap in r²SCAN+rVV10, so these values, which leave it out, may be far off."]}, "run_times": {"this_property": ["r²SCAN+rVV10 relaxation in a fixed cell, 5 runs (10 atoms, 144 k-points): from 8 s (1 step) to 14 s (5 steps) on 16 vCPUs (AMD EPYC), summing to 54 s.", "r²SCAN+rVV10 single point with band energies, 3 runs (10 atoms, bands at 64 k-points): from 8 s (100 k-points) to 10 s (72 k-points) on 16 vCPUs (AMD EPYC), summing to 27 s.", "Together these used 22 vCPU-minutes."]}}